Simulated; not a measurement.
{"formula": "K3HoBr6", "space_group": "P2_1/c", "property": "electric field gradients and quadrupole couplings", "method": {"name": "r²SCAN+rVV10", "program": "our DFT code", "known_error": "In our tests on 74 crystals, 83 quadrupole couplings of various elements lay typically 10% from the measured ones, and within 25% four times in five, though small ones can be far off."}, "notes": ["The gradients are for atoms at rest. Vzz is the tensor's principal value of largest size. A coupling is the size of eQVzz/h, for the isotope's tabulated quadrupole moment Q (Stone, IAEA, INDC(NDS)-0833, 2021). A site's number counts its element's sites in the structure's order.", "Any hyperfine field from the 4f moments of Ho is left out.", "The remaining notes are on the crystal's structure and ground state.", "Ho is calculated as trivalent, with its 4f electrons held in the core, so their moment and levels are left out. Its PAW file is pslibrary's, regenerated with an added f projector that was set by agreement with VASP.", "The gap in r²SCAN+rVV10 is usually too narrow, but the 4f levels that are left out, above all Pr's and Tb's, can really lie inside a wide gap, and make the real one narrower still."], "caution": "Some of these results are doubtful; see the notes after them.", "values": {"sites": {"K1": {"Vzz_1e21_V_per_m2": 0.58, "asymmetry": 0.39, "isotope": "39K", "quadrupole_coupling_size_MHz": 0.84, "highest_NQR_line_MHz": 0.43}, "K2": {"Vzz_1e21_V_per_m2": -0.94, "asymmetry": 0.96, "isotope": "39K", "quadrupole_coupling_size_MHz": 1.37, "highest_NQR_line_MHz": 0.782}, "Ho": {"Vzz_1e21_V_per_m2": null}, "Br1": {"Vzz_1e21_V_per_m2": 7.41, "asymmetry": 0.24, "Vzz_axis": "towards a neighbouring Ho", "isotope": "79Br", "quadrupole_coupling_size_MHz": 55.3, "highest_NQR_line_MHz": 27.9}, "Br2": {"Vzz_1e21_V_per_m2": 9.58, "asymmetry": 0.42, "Vzz_axis": "towards a neighbouring Ho", "isotope": "79Br", "quadrupole_coupling_size_MHz": 71.5, "highest_NQR_line_MHz": 36.8}, "Br3": {"Vzz_1e21_V_per_m2": 7.93, "asymmetry": 0.5, "Vzz_axis": "towards a neighbouring Ho", "isotope": "79Br", "quadrupole_coupling_size_MHz": 59.2, "highest_NQR_line_MHz": 30.8}}}, "structure": {"cell": {"a": 7.507, "b": 8.305, "c": 13.126, "beta": 123}, "sites": [["K", "2a", 0, 0, 0], ["K", "4e", 0.2081, 0.0933, 0.7471], ["Ho", "2d", 0.5, 0, 0.5], ["Br", "4e", 0.138, 0.1689, 0.4422], ["Br", "4e", 0.2726, 0.7124, 0.4278], ["Br", "4e", 0.4044, 0.0511, 0.2667]], "relaxed_in": "r²SCAN+rVV10", "starting_structure": "a calculated one from the Open Quantum Materials Database"}, "ground_state": {"method": "r²SCAN+rVV10", "program": "our DFT code", "energy_above_hull_meV_per_atom": 11, "magnetic_order_without_4f_moments": "none"}, "notes_on_the_results": {"notes": ["In 10²¹ V/m², Vzz comes out as +1.99 (asymmetry 0.31) at Ho. That isn't given as a value, since the 4f electrons are frozen as a round shell, which leaves out their own gradient.", "By Löwdin's projections, Br1's p orbital along the axis of Vzz holds 1.80 electrons, and the two across it 1.89 each on average; Br2's p orbital along the axis of Vzz holds 1.80 electrons, and the two across it 1.90 each on average; Br3's p orbital along the axis of Vzz holds 1.80 electrons, and the two across it 1.90 each on average. These counts move charge from anions to cations, so they compare only between sites with like neighbours, and to about 0.03 electron. In our tests an imbalance of under 0.2 electron followed the gradient poorly.", "Where the asymmetry is near 1, Vzz's sign and axis say little."]}, "run_times": {"this_property": ["Our DFT code, r²SCAN+rVV10 single point with electric field gradients (20 atoms, 60 k-points): 25 s on 16 vCPUs (Intel Xeon).", "Our DFT code, r²SCAN+rVV10 single point (20 atoms, 60 k-points): 23 s on 16 vCPUs (Intel Xeon).", "Together these used 13 vCPU-minutes."]}}